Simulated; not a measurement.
{"formula": "Na2Sr5Cl12", "space_group": "C2/m", "property": "relaxed structure and formation energy", "method": {"name": "r²SCAN+rVV10", "program": "dft"}, "notes": ["A learned potential took the relaxation's first steps, and DFT finished it. No distortion of lower symmetry was looked for, except any that an order of spins or orbitals brings, so the crystal may be unstable against one.", "The hull is built from a list of measured and predicted phases of these elements, in the same method. Most of those were relaxed by a learned potential and then loosely by DFT, which in a few left the potential's cell as it was.", "A label such as Sr1 counts that element's sites, in the structure's order.", "The formation energy is relative to bcc Na, fcc Sr (ferromagnetic in r²SCAN+rVV10, unlike the real metal; the moments lower that metal by about 8 meV per Sr atom) and Cl₂ molecules.", "Our list of phases has no other structure of this formula, so none was compared.", "The gap of a halide in r²SCAN+rVV10 is typically 25 to 35% too narrow, by our tests."], "values": {"formation_energy_eV_per_atom": -2.709, "energy_above_hull_meV_per_atom": 58, "cohesive_energy_eV_per_atom": 4.17, "band_gap_eV": 5.29, "gap_is_direct": false, "least_direct_gap_eV": 5.31, "density_g_per_cm3": 2.83, "volume_Å3_per_atom": 28.13, "magnetic_order": "none", "dimensions_of_bonding": 3, "is_polar": false, "nearest_neighbours_Å": {"Na–Cl": 2.66, "Sr–Cl": 2.75}, "neighbours": {"Na": "6 Cl (2 at 2.66, 2 at 2.71 and 2 at 2.81 Å) [NaCl₆ octahedron, angles 85 to 98°]", "Sr1": "6 Cl (2 at 2.75 and 4 at 3.00 Å) [SrCl₆ octahedron, angles 77 to 103°]", "Sr2": "7 Cl at 2.89 to 3.03 Å", "Sr3": "7 Cl at 2.86 to 3.10 Å", "Cl1": "2 Na at 2.66 Å and 1 Sr at 2.75 Å", "Cl2": "2 Na at 2.81 Å and 2 Sr at 2.86 and 2.92 Å", "Cl3": "4 Sr at 2.96 to 3.10 Å", "Cl4": "1 Na at 2.71 Å and 3 Sr (1 at 2.89, 1 at 2.92 and 1 at 3.00 Å)"}, "shortest_distances_of_other_pairs_Å": {"Na–Na": 3.52}, "lowest_mixture_of_other_formulas": [{"formula": "SrCl2", "space_group": "Pnma", "share_of_atoms": 0.789, "formation_energy_eV_per_atom": -2.932, "structure_is_by_analogy": true}, {"formula": "NaCl", "space_group": "Fm-3m", "share_of_atoms": 0.21, "formation_energy_eV_per_atom": -2.147, "structure_is_from": "the Materials Project"}], "energy_above_that_mixture_meV_per_atom": 58}, "structure": {"cell": {"a": 16.076, "b": 7.398, "c": 9.399, "beta": 106.99}, "sites": [["Na", "4g", 0, 0.238, 0], ["Sr", "2c", 0, 0, 0.5], ["Sr", "4i", 0.3086, 0, 0.6525], ["Sr", "4i", 0.3177, 0, 0.1561], ["Cl", "4i", 0.0219, 0, 0.8018], ["Cl", "4i", 0.497, 0, 0.7827], ["Cl", "8j", 0.1531, 0.2516, 0.5677], ["Cl", "8j", 0.1755, 0.2606, 0.0981]], "relaxed_in": "r²SCAN+rVV10", "before_relaxation": {"source": "a calculated one from the Alexandria database", "space_group": "C2/m", "cell": {"a": 16.307, "b": 7.528, "c": 9.591, "beta": 107.13}, "sites": [["Na", "4g", 0, 0.2347, 0], ["Sr", "2c", 0, 0, 0.5], ["Sr", "4i", 0.3101, 0, 0.6532], ["Sr", "4i", 0.3162, 0, 0.1553], ["Cl", "4i", 0.016, 0, 0.7958], ["Cl", "4i", 0.4987, 0, 0.7852], ["Cl", "8j", 0.1545, 0.2518, 0.5684], ["Cl", "8j", 0.1768, 0.2645, 0.0979]]}}, "notes_on_the_results": {"notes": ["Through its 6 Cl, Na shares edges with 2 Na and 4 Sr, and corners with 4 Sr. Through its 6 Cl, Sr1 shares edges with 2 Sr, and corners with 4 Na and 8 Sr (Sr–Cl–Sr 117 to 124°). Through its 7 Cl, Sr2 shares edges with 2 Na and 7 Sr, and corners with 3 Sr. Through its 7 Cl, Sr3 shares edges with 2 Na and 6 Sr, and corners with 2 Na and 3 Sr.", "The SrCl₂ in the mixture lies 9 meV per atom below a measured form, which is in space group Fm-3m (COD 1541509).", "The relaxed crystal is itself among the listed phases, one from Alexandria.", "No moments survive from a start with parallel spins.", "The band gap is indirect, from the zone-boundary point k = (1, 0, 0) to Γ. The least direct gap lies at Γ. Here k is in the reciprocal axes of the conventional cell."], "on_the_method": {"known_error": "On compounds with a large volume per atom in our tests, it missed measured formation enthalpies by 0.06 eV per atom and volumes by 1.7% on average. Its competing phases and elements may have used any of our builds. Put on one zero, their energies agreed within 0.13 meV per atom in nine of ten, but about one magnetic run in fifty ended in another state."}}, "run_times": {"relaxation_and_ground_state": ["The learned potential PET-MAD, first guess at the structure, which DFT may not use (19 atoms): 11 s on 4 vCPUs (Intel Xeon).", "r²SCAN+rVV10 single point, 2 runs (19 atoms): 12 s (75 k-points) and 16 s (3×3×3 k-mesh, spin-polarised) on 16 vCPUs (Intel Xeon).", "r²SCAN+rVV10 relaxation (19 atoms, 3×3×3 k-mesh, 5 steps): 11 s on 16 vCPUs (Intel Xeon).", "r²SCAN+rVV10 single point with band energies, 2 runs (19 atoms, 3×3×3 k-mesh): 15 s (bands at 20 k-points) and 28 s (bands at 67 k-points) on 16 vCPUs (Intel Xeon).", "Together these used 23 vCPU-minutes."]}}